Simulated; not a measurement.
{"formula": "Rb2Ce2MgS6", "space_group": "C2/m", "property": "Bader charges", "method": {"name": "r²SCAN+rVV10, with Bader's analysis of the density", "program": "our DFT code", "known_error": "In our tests on over 100 crystals, our DFT code's and VASP's mean charges of an element differed by 0.01 e in the median, and by about 0.3 e at most, in perchlorates, where our DFT code's match a calculation with all the electrons."}, "notes": ["A Bader charge is not an oxidation state: in a salt it's usually smaller, and in an alloy it also counts how the atoms share the space.", "Our own script averages the atoms' charges, and gives any maximum of the density on a bond between two like atoms of a non-metal or metalloid to those atoms.", "The remaining notes are on the crystal's structure and ground state.", "r²SCAN leaves the 4f electron of trivalent Ce at the Fermi level, which can make an insulator a metal. A partly filled 4f shell has several states in r²SCAN, and a calculation can end in one that is up to 0.1 eV per atom above the lowest.", "The gap in r²SCAN+rVV10 is typically 20 to 30% too narrow, by our tests."], "caution": "The crystal's structure or ground state is in some doubt; see the notes after the results.", "structure": {"cell": {"a": 6.907, "b": 11.95, "c": 8.047, "beta": 106.32}, "sites": [["Rb", "4g", 0, 0.1646, 0], ["Ce", "4h", 0, 0.3339, 0.5], ["Mg", "2c", 0, 0, 0.5], ["S", "4i", 0.2634, 0, 0.3162], ["S", "8j", 0.226, 0.1659, 0.6867]], "relaxed_in": "r²SCAN+rVV10", "starting_structure": "a calculated one from the Alexandria database"}, "values": {"mean_charges_e": {"Rb": 0.82, "Ce": 1.97, "Mg": 1.71, "S": -1.22}, "mean_basin_volumes_Å3": {"Rb": 28.5, "Ce": 18.4, "Mg": 6.1, "S": 34.0}}, "ground_state": {"method": "r²SCAN+rVV10", "program": "our DFT code", "energy_above_hull_meV_per_atom": 61, "magnetic_order": "none"}, "notes_on_the_results": {"notes": ["The basins leave out 5% of the cell, where the density is under 0.001 electrons per bohr³.", "The remaining notes are on the crystal's structure and ground state.", "Its Ce comes out tetravalent, with no moment, which is doubtful in a compound without N, O, F or Cl: in our tests Ce was trivalent in all 30 such compounds that had a gap and a measured structure, though most of their formulas ask for that. So the real crystal, if it exists, may have moments on Ce, and then a narrower gap or none, whatever the method's usual error."]}, "run_times": {"this_property": ["Our DFT code, r²SCAN+rVV10 single point with Bader charges (11 atoms, 128 k-points): 25 s on 16 vCPUs (Intel Xeon)."]}}